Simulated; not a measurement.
{"formula": "Ca2Pd3AuAs4", "space_group": "P-4m2", "property": "Mössbauer parameters", "of": {"nucleus": "197Au"}, "method": {"name": "r²SCAN", "program": "dft", "known_error": "Those of linear gold(I) were 11 to 38% too small, and those of square-planar gold(III) up to 1.9 mm/s off, most of all where the measured one is near zero."}, "notes": ["Spin–orbit coupling is left out, which can move the gradients at and beside Au. In our tests it moved some heavy elements' by next to nothing, and Bi's in Bi₂Se₃ by over half."], "structure": {"cell": {"a": 4.369, "c": 10.258}, "sites": [["Ca", "2g", 0, 0.5, 0.2504], ["Pd", "1a", 0, 0, 0], ["Pd", "2g", 0, 0.5, 0.6217], ["Au", "1b", 0.5, 0.5, 0], ["As", "1c", 0.5, 0.5, 0.5], ["As", "1d", 0, 0, 0.5], ["As", "2g", 0, 0.5, 0.8585]], "relaxed_in": "r²SCAN", "starting_structure": "a calculated one from the Alexandria database"}, "values": {"sites": {"Au": {"isomer_shift_mm_per_s": null, "quadrupole_splitting_mm_per_s": -0.09, "Vzz_1e21_V_per_m2": -0.86, "asymmetry": 0, "Vzz_axis": "along c"}}}, "ground_state": {"method": "r²SCAN", "program": "dft", "energy_above_hull_meV_per_atom": 77, "magnetic_order": "none"}, "notes_on_the_results": {"notes": ["The parameters are for atoms at rest. Velocities are for the γ ray of 77.3 keV. The splitting has the sign of eQVzz, for the ground level's tabulated quadrupole moment Q of +547 mb (Stone, IAEA, INDC(NDS)-0833, 2021).", "At Au the isomer shift comes out as +0.95 mm/s.", "By Löwdin's projections in the DFT code, Au's d orbitals hold 9.64 electrons, and dxy + dx²−y² − (dxz + dyz)/2 − dz² is +0.02, with z along the axis of Vzz. These counts move charge from anions to cations, so they compare only between sites with like neighbours, and to about 0.03 electron. A positive imbalance makes Vzz more positive, but uneven p orbitals, which aren't counted, often outweigh it.", "The isomer shift is against a source in Pt, from the density at the nucleus by a straight line that is fitted to the measured shifts of 12 sites. It misses those by nearly a fifth of their range, so the shift isn't given as a value."]}, "run_times": {"this_property": ["r²SCAN single point with electric field gradients (10 atoms, 2,028 k-points): 2.9 min on 4 vCPUs (Intel Xeon).", "r²SCAN single point with electric field gradients on a coarser k-mesh as a check (10 atoms, 968 k-points): 59 s on 4 vCPUs (Intel Xeon).", "r²SCAN single point (10 atoms, 432 k-points): 25 s on 4 vCPUs (AMD EPYC).", "Together these used 17 vCPU-minutes."]}}